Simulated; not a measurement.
{"formula": "Ag3PtF8", "space_group": "C222", "property": "relaxed structure and formation energy", "method": {"name": "r²SCAN", "program": "our DFT code", "known_error": "On oxides and halides in our tests, it missed measured formation enthalpies by 0.07 eV per atom and volumes by 1% on average. Its competing phases and elements may have used any of our builds. Put on one zero, their energies agreed within 0.13 meV per atom in nine of ten, but about one magnetic run in fifty ended in another state."}, "notes": ["A learned potential took the relaxation's first steps, and DFT finished it. No distortion of lower symmetry was looked for, except any that an order of spins or orbitals brings, so the crystal may be unstable against one.", "The values with spin–orbit coupling rest on a further run, with no atom moved and the spins started along c. All the others leave it out. In our tests on six compounds, our DFT code and VASP differed by 0.01 eV per atom on average in the coupling's effect on the formation energy.", "The hull is built from a list of measured and predicted phases of these elements, in the same method. Most of those were relaxed by a learned potential and then loosely by DFT, which in a few left the potential's cell as it was.", "In our tests the cohesive energies of 22 transition metals missed by 0.4 eV per atom on average, and a compound carries its elements' errors in proportion.", "The states at the Fermi level are averaged over about 0.1 eV.", "A label such as Ag1 counts that element's sites, in the structure's order.", "The formation energy is relative to fcc Ag, fcc Pt and F₂ molecules.", "Our list of phases has no other structure of this formula, so none was compared.", "Without a U, r²SCAN can turn an insulating oxide or halide with moments into a metal.", "r²SCAN can give a metal moments that are too large, or that the real one lacks, and can choose the wrong order."], "caution": "Some of these results are doubtful; see the notes after them.", "structure": {"cell": {"a": 5.595, "b": 10.814, "c": 6.954}, "sites": [["Ag", "2a", 0, 0, 0], ["Ag", "4k", 0.25, 0.25, 0.7601], ["Pt", "2d", 0, 0, 0.5], ["F", "4g", 0, 0.1947, 0], ["F", "4h", 0, 0.1806, 0.5], ["F", "8l", 0.2348, 0.0045, 0.7053]], "relaxed_in": "r²SCAN", "before_relaxation": {"source": "a calculated one from the Alexandria database", "space_group": "C222", "cell": {"a": 5.677, "b": 11.108, "c": 7.056}, "sites": [["Ag", "2a", 0, 0, 0], ["Ag", "4k", 0.25, 0.25, 0.7612], ["Pt", "2d", 0, 0, 0.5], ["F", "4g", 0, 0.194, 0], ["F", "4h", 0, 0.1788, 0.5], ["F", "8l", 0.2356, 0.0051, 0.705]]}}, "values": {"formation_energy_eV_per_atom": -1.361, "energy_above_hull_meV_per_atom": 59, "cohesive_energy_eV_per_atom": 3.14, "band_gap_eV": 0.0, "states_at_fermi_level_per_eV_per_atom": 0.47, "unenhanced_sommerfeld_coefficient_mJ_per_K2_per_mol_of_atoms": 1.11, "density_g_per_cm3": 5.29, "volume_Å3_per_atom": 17.53, "magnetic_order": "ferromagnetic", "kind_of_order_is_decided_in_this_method": false, "net_moment_μB_per_formula_unit": 0.98, "formation_energy_with_spin_orbit_eV_per_atom": -1.372, "band_gap_with_spin_orbit_eV": 0.0, "states_at_fermi_level_with_spin_orbit_per_eV_per_atom": 0.46, "dimensions_of_bonding": 3, "is_polar": false, "nearest_neighbours_Å": {"Pt–F": 1.94, "Ag–F": 2.11}, "neighbours": {"Ag1": "6 F (2 at 2.11 and 4 at 2.43 Å, the nearest two 180° apart)", "Ag2": "6 F (2 at 2.26, 2 at 2.41 and 2 at 2.68 Å)", "Pt": "6 F (4 at 1.94 and 2 at 1.95 Å) [PtF₆ octahedron, angles 85 to 95°]", "F1": "3 Ag (1 at 2.11 and 2 at 2.26 Å)", "F2": "1 Pt at 1.95 Å and 2 Ag at 2.41 Å", "F3": "1 Pt at 1.94 Å and 2 Ag at 2.43 and 2.68 Å"}, "shortest_distances_of_other_pairs_Å": {"Ag–Ag": 3.47, "Ag–Pt": 3.48}, "lowest_mixture_of_other_formulas": [{"formula": "Ag2PtF6", "space_group": "P4_2/mnm", "share_of_atoms": 0.75, "formation_energy_eV_per_atom": -1.451, "structure_is_from": "OQMD"}, {"formula": "AgF2", "space_group": "Pbca", "share_of_atoms": 0.25, "formation_energy_eV_per_atom": -1.328, "structure_is_from": "the Materials Project"}], "energy_above_that_mixture_meV_per_atom": 59}, "notes_on_the_results": {"notes": ["In a separate calculation of its elastic constants at 0 K, a strain lowered the structure's energy, so it came out mechanically unstable. These values are for it undistorted.", "Through its 6 F, Ag1 shares edges with 4 Ag and 2 Pt. Through its 6 F, Ag2 shares edges with 2 Ag and 2 Pt, and corners with 4 Ag (Ag–F–Ag 144 to 149°). Through its 6 F, Pt shares edges with 6 Ag.", "The magnetic order is undecided, since the lowest states are too close to rank with confidence.", "Its Fermi level lies about 0.3 eV below a gap of about 1.5 eV, with 1 hole between them for every 12 atoms."]}, "run_times": {"relaxation_and_ground_state": ["The learned potential PET-MAD, first guess at the structure, which DFT may not use (12 atoms): 13 s on 4 vCPUs (Intel Xeon).", "Our DFT code, r²SCAN single point, 8 runs (12 atoms): from 17 s (144 k-points, light settings) to 48 s (72 k-points, spin-polarised) on 4 vCPUs, summing to 4.2 min.", "Our DFT code, r²SCAN single point, 12 runs (spin-polarised): from 9 s (12 atoms, 240 k-points, light settings) to 2.7 min (24 atoms, 384 k-points) on 16 vCPUs (AMD EPYC), summing to 10 min.", "Our DFT code, r²SCAN relaxation (12 atoms, 240 k-points, spin-polarised, 8 steps): 43 s on 16 vCPUs (AMD EPYC).", "Our DFT code, r²SCAN single point (48 atoms, 192 k-points, spin-polarised): 12 min on 16 vCPUs (AMD EPYC).", "Our DFT code, r²SCAN single point with band energies, 2 runs (12 atoms, 768 k-points, spin-polarised): 36 s (bands at 23 k-points) and 74 s (bands at 193 k-points) on 16 vCPUs (AMD EPYC).", "Our DFT code, r²SCAN single point with density of states (12 atoms, 135 k-points, 1,080-point k-mesh for the density of states, spin-polarised): 24 s on 16 vCPUs (AMD EPYC).", "Our DFT code, r²SCAN+SOC single point with density of states (12 atoms, 135 k-points, 1,080-point k-mesh for the density of states): 4.7 min on 16 vCPUs (AMD EPYC).", "Together these used 8.3 vCPU-hours."]}}